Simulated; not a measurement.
{"formula": "GaVO4", "space_group": "C2/m", "property": "point defect", "of": {"defect": "Mo on V's site"}, "method": {"name": "DD-RSH-CAM supercell at one k-point, with the atoms held where r²SCAN left them after a search in PBEsol, and corrected for its size", "program": "Our DFT code for the hybrid's energies, with VASP 6.6.1 for the search and the defect's orbitals, our DFT code for the band gap and the permittivities, and pydefect 0.10.1 for the correction", "known_error": "Seventeen donors' levels were 0.19 eV from measured ones on average, but the six deeper than 0.1 eV were 0.4 off and the worst 1.7. Those checks against measurement, and any on this hybrid's levels in the notes, took its energies from VASP, and weren't repeated with our DFT code's, which are used here."}, "notes": ["Charges from +1 to −1 were calculated, in a supercell of 96 atoms whose images lie 9.8 Å apart. There, at one mean-value k-point, away from Γ, VASP relaxed ten defect structures with PBEsol, and then, with r²SCAN, the best at each charge that the defect held. A relaxation stops, often at its first step in the second functional, once it is predicted to gain under 4 meV more in the first or 8 meV in the second, and that gain is counted. One that runs out of steps may have up to 50 meV left. The size correction (after Kumagai and Oba) uses a static permittivity of 16 to 75 by axis.", "Only the nearest neighbours are listed, so longer bonds may be left out.", "The remaining notes are on the crystal's structure and ground state.", "In our tests on thirteen oxides of pentavalent V, the gap in r²SCAN was from 13% narrower than the measured one to 30% wider, and more often wider."], "caution": "Some of these results are doubtful; see the notes after them.", "values": {"host_band_gap_eV": 4.82, "stable_charges": [1, 0], "further_charges_may_be_stable": true, "transition_levels": [{"charges": "+1/0", "above_valence_band_eV": 2.65, "below_conduction_band_eV": 2.18}]}, "structure": {"cell": {"a": 12.028, "b": 3.615, "c": 6.548, "beta": 107.58}, "sites": [["Ga", "4i", 0.1991, 0, 0.3076], ["V", "4i", 0.0996, 0, 0.7348], ["O", "4i", 0.0488, 0, 0.3491], ["O", "4i", 0.1366, 0, 0.9978], ["O", "4i", 0.2557, 0, 0.6515], ["O", "4i", 0.3712, 0, 0.3046]], "relaxed_in": "r²SCAN", "starting_structure": "a calculated one from the Alexandria database"}, "ground_state": {"method": "r²SCAN", "program": "our DFT code", "energy_above_hull_meV_per_atom": 24, "magnetic_order": "none"}, "notes_on_the_results": {"notes": ["VASP then ran DD-RSH-CAM on three of the defect's structures and on the perfect cell, with the atoms held. Those are the states that were stable in r²SCAN or might become so, with any other spin that lay lowest in PBEsol but that neither of the two could hold, and the hybrid hasn't tested any other charge. The valence-band top is the perfect cell's highest level, moved by r²SCAN's step from its k-point to the true top, and the gap of 4.8 eV is DD-RSH-CAM's by our DFT code. DD-RSH-CAM's share of exact exchange falls from 100% at short range to 20% at long range, which is the inverse of the crystal's electronic permittivity, and is half way between at 0.3 Å. Where a band edge is made of d levels whose shell isn't full, DD-RSH-CAM's gap can be far too wide: by 1 to 3 eV in the monoxides from MnO to NiO (Liu et al., 2020, J. Phys.: Condens. Matter 32, 015502). In our tests it is 0.7 eV too wide in TiO₂, whose shell is empty, and in LiCoO₂, whose cobalt has no moment, it is 6.5 eV where HSE06 gives 4.2. Our DFT code then ran each of VASP's DD-RSH-CAM supercells again, with its own PAW files, starting from VASP's spins, and sought no other spin. The hybrid's energies and forces, the potentials for its size corrections and the perfect cell's levels are all our DFT code's. VASP's runs give only the shapes and heights of the defect's orbitals, which decide whether a state counts, and the atoms' shares of the spin.", "As the Fermi level rises through the gap, the defect's charge goes from +1 to 0. (+1/0) lies 2.65 eV above the valence-band top and 2.18 eV below the conduction-band bottom. No negative state was found to be stable in the gap.", "Counting from the valence-band top, the study from r²SCAN's energies, in HSE06's gap of 3.7 eV, has (+1/0) at 2.92 eV. That puts (+1/0) 0.79 eV below HSE06's conduction-band bottom. That study's figures are by VASP.", "At a charge of +1, it has 4 O at 1.72 to 1.87 Å, where V had 4 O at 1.64 to 1.87 Å. At a charge of 0, with one unpaired electron and 81% of the atoms' spin on one V, it has 5 O at 1.75 to 2.11 Å, where V had 5 O at 1.64 to 2.11 Å.", "At a charge of 0, DD-RSH-CAM leaves a force of 2.0 eV/Å, net of any in the perfect cell, on an atom, so that state might gain up to some tenths of an eV by relaxing.", "Where Mo has a partly filled d or f shell, its levels are less sure, since its structures and spins come from semilocal functionals, and a hybrid too can misplace such a shell. At a charge of −1 the extra electrons spread widely from each of the search's usual starting structures that settled in PBEsol, whose conduction band lies too low. So four distorted starting structures were relaxed again at a k-point where that band lies 0.06 eV higher. None gave a settled structure with those electrons localised in the gap. A DX centre isn't ruled out.", "The remaining notes are on the crystal's structure and ground state.", "The crystal lies 24 meV per atom above another structure of this formula, one built by analogy with a form of InVO₄, in space group Cmcm."]}, "run_times": {"this_property": ["Our DFT code, r²SCAN DFPT permittivity and Born charges with their ground state (12 atoms, 108 k-points, further k-points of its own for the field's response): 12 s on 16 vCPUs (AMD EPYC).", "Our DFT code, RPA@r²SCAN dielectric matrix at one q-point with its ground state (12 atoms, 6 k-points, 1,218 empty bands, 150 eV screening cutoff): 23 s on 16 vCPUs (Intel Xeon).", "Our DFT code, DD-RSH-CAM single point (12 atoms, 80 k-points): 85 s on 16 vCPUs (Intel Xeon).", "Our DFT code, DD-RSH-CAM's screened stand-in single point with band energies (12 atoms, 80 k-points, bands at 7 k-points): 3.2 min on 16 vCPUs (Intel Xeon).", "Our DFT code, r²SCAN single point (12 atoms, 80 k-points): 9 s on 4 vCPUs (Intel Xeon).", "Our DFT code, HSE06 single point with band energies (12 atoms, 80 k-points, bands at 7 k-points): 1.8 min on 16 vCPUs (Intel Xeon).", "Our DFT code, r²SCAN single point with band energies (12 atoms, 196 k-points, bands at 4 k-points): 8 s on 4 vCPUs (Intel Xeon).", "Our DFT code, r²SCAN DFPT Γ-point phonons, permittivity and Born charges with their ground state (12 atoms, 108 k-points, further k-points of its own for the field's response): 27 s on 16 vCPUs (AMD EPYC).", "pydefect, finite-size charge corrections, 18 runs: 2 to 6 s each on 4 vCPUs, summing to 64 s.", "Our DFT code, DD-RSH-CAM single point of a supercell, 4 runs (96 atoms, 1 k-point): from 6.4 min to 17 min (spin-polarised) on 4 vCPUs (Intel Xeon), summing to 46 min.", "Its runs, timed or not, include those on the perfect crystal, and the semilocal search for the defect's structures."]}}